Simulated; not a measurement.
{"material": "amorphous Al₆₀Si₄₀ oxynitride with 27% N", "nominal_atomic_percent": {"Al": 24.02, "N": 16.19, "O": 43.77, "Si": 16.01}, "how_its_cells_were_made": "The learned potential PET-MAD-S 1.6 cooled 6 melts of about 100 atoms (starting temperature 3900 to 4100 K) at 86 to 91 K/ps, with its pressure corrected to DFT's, to 45% of their starting temperature, and then to 300 K in a few ps. VASP, in r²SCAN+rVV10 without spin, then relaxed each glass's atoms and volume at 0 K. Springs kept the hot anions from pairing. So fast a quench leaves more disorder than a real glass has, and the composition may really crystallise or unmix.", "cell": "Number 6 of 6. One cell's values scatter about the glass's.", "atoms_in_the_cell": {"Al": 24, "N": 16, "O": 44, "Si": 16}, "structure": {"method": "A learned potential's quench, last relaxed in r²SCAN+rVV10 by our DFT code.", "cubic_cell_side_angstrom": 10.611, "positions_angstrom": {"Al": [[1.59, 10.12, 4.72], [3.53, 1.21, 9.11], [8.38, 0.29, 0.13], [6.22, 6.29, 3.49], [4.19, 0.65, 3.24], [0.75, 2.31, 7.43], [10.12, 1.86, 4.94], [1.45, 7.76, 9.58], [5.81, 2.33, 6.74], [8.36, 5.54, 2.3], [0.27, 4.52, 6.04], [7.99, 3.66, 4.68], [6.27, 2.53, 9.87], [7.49, 7.85, 1.0], [1.6, 7.05, 5.12], [8.77, 4.04, 10.35], [8.12, 2.12, 2.06], [4.89, 7.45, 5.34], [0.88, 8.37, 2.21], [5.94, 5.21, 6.19], [1.52, 10.06, 8.26], [8.53, 1.7, 8.14], [3.1, 8.59, 6.94], [9.15, 9.04, 9.01]], "N": [[8.73, 7.77, 7.78], [4.47, 5.4, 10.15], [6.39, 6.98, 6.34], [10.36, 4.96, 10.25], [0.15, 0.42, 4.14], [6.39, 0.68, 6.02], [7.69, 7.34, 2.82], [1.15, 10.12, 1.75], [4.47, 2.54, 9.86], [8.19, 1.94, 4.06], [3.82, 9.83, 2.2], [1.31, 2.67, 5.72], [0.82, 7.42, 0.67], [3.43, 4.25, 1.43], [9.28, 0.83, 1.59], [10.22, 5.72, 2.46]], "O": [[5.84, 1.02, 3.38], [8.76, 0.17, 8.96], [3.04, 0.71, 4.65], [9.8, 8.96, 2.74], [5.83, 5.64, 1.9], [1.18, 3.42, 2.7], [1.2, 5.36, 4.65], [1.57, 8.38, 3.94], [0.56, 7.23, 6.49], [1.8, 9.74, 6.47], [9.7, 1.84, 6.77], [6.51, 9.21, 7.96], [4.62, 9.13, 6.18], [9.2, 2.7, 9.35], [0.57, 4.07, 7.75], [1.78, 1.19, 8.3], [7.11, 1.56, 0.49], [7.52, 5.0, 3.76], [5.16, 7.93, 3.62], [9.91, 3.76, 4.49], [6.77, 3.63, 5.92], [6.79, 2.08, 8.23], [8.58, 6.4, 0.64], [2.85, 0.14, 10.31], [2.69, 8.7, 8.62], [1.66, 6.23, 8.82], [3.46, 3.13, 3.96], [2.15, 3.75, 9.65], [6.96, 4.26, 9.88], [9.38, 5.45, 6.28], [5.42, 4.71, 7.78], [3.05, 1.58, 2.02], [7.69, 9.82, 4.08], [3.17, 7.19, 5.89], [8.4, 3.8, 1.52], [4.53, 0.34, 7.97], [5.07, 5.68, 4.72], [5.85, 8.41, 1.03], [0.3, 9.11, 9.05], [3.66, 7.1, 1.67], [8.34, 9.07, 0.03], [6.58, 6.8, 9.09], [9.16, 7.85, 5.07], [4.08, 2.55, 6.4]], "Si": [[3.62, 3.9, 10.32], [5.86, 5.35, 9.19], [4.65, 8.38, 2.1], [2.77, 3.16, 2.5], [5.59, 10.18, 7.03], [10.31, 6.18, 0.79], [0.34, 4.6, 3.41], [4.37, 5.69, 1.23], [7.02, 7.66, 7.72], [10.36, 0.01, 2.54], [1.01, 4.82, 9.18], [9.55, 7.08, 6.46], [8.52, 8.46, 3.73], [7.04, 0.67, 4.44], [2.64, 0.04, 1.28], [2.92, 2.33, 5.31]]}}, "density": {"method": "The volume that VASP's r²SCAN+rVV10 gave after the learned potential's quench.", "known_error": "It was 4% from the measured density (root mean square) in 45 oxide glasses and dense films.", "g_per_cm3": 2.81}, "thermal_conductivity": {"method": "Calculated by the harmonic theory of Allen and Feldman, in r²SCAN+rVV10 without spin, by our plane-wave PAW DFT code. That relaxed the cell's atoms again at its volume, to 0.003 eV/Å, and found its force constants by perturbation theory, at 500 eV and Γ. They were interpolated to 4×4×4 wavevectors, with the long-ranged forces of the Born charges. A mode's diffusivity sums its couplings to the others by the heat flux, and we gave that sum's delta function a Gaussian's standard deviation of 1.6 meV, which is four spacings of the lower half of the modes. The modes have Bose–Einstein statistics, and the structure is frozen at every temperature. Anharmonicity, the long free paths of sound waves, any electrons' heat and a film's interfaces are left out.", "known_error": "It usually reads low, and it failed its check on films. For about 55 bulk oxide glasses at room temperature, it gave a median 0.8 of the measured value, and 0.65 to 1.1 for eight in ten. About a quarter of those were measured as diffusivities, which we multiplied by our own heat capacities. For 19 oxide and nitride films the median was 0.8 too, but that range was 0.5 to 1.6, and it predicted the changes between one laboratory's films no better than assuming none. In–Zn and In–Ga–Zn oxides read 0.45 to 0.75, and no oxide of Hf or Zr could be checked. Other temperatures are nearly unchecked, and the cold values can be much lower still, as Si₃N₄'s was at 100 K.", "at_300_k_w_per_m_k": 1.23, "along_x_y_and_z_at_300_k_w_per_m_k": [1.13, 1.32, 1.23], "by_temperature_w_per_m_k": {"100 K": 0.492, "150 K": 0.76, "200 K": 0.963, "250 K": 1.11, "300 K": 1.23, "400 K": 1.37, "500 K": 1.46, "600 K": 1.52}}, "dielectric_response": {"method": "Perturbation theory in r²SCAN+rVV10 by our DFT code, on a shifted 2×2×2 mesh, with the ions' part from the harmonic modes at Γ. One soft mode can dominate that part in a cell.", "known_error": "These weren't themselves checked against measurements. In 356 oxide cells both constants were a median 2% above those of a method in VASP, whose static constant erred by about 25% against measured oxides. That one was 1.6 to 1.8 times too high for five of nine films with much La or Zr, and only 0.4 to 0.6 of the four highest measured constants, those of Nb₂O₅, SrTa₂O₆, LaLuO₃ and a bismuth borate.", "electronic_dielectric_constant": 2.89, "static_dielectric_constant": 7.56, "mean_born_charges_e": {"Al": 2.73, "N": -2.13, "O": -1.86, "Si": 3.15}}, "run_times": ["r²SCAN+rVV10 relaxation, perturbation theory with a field and Allen–Feldman sums in our DFT code (100 atoms): 242 s on 16 vCPUs (AMD EPYC)."]}